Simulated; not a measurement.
{"formula": "C22H32Na2O16", "space_group": "P-1", "property": "refractive index and optical absorption", "method": {"name": "r²SCAN+rVV10 by independent particles, moved to HSE06's gap, without excitons, local fields, phonons or spin–orbit coupling", "program": "dft", "known_error": "In our tests on 54 crystals with direct gaps over 1.2 eV, it missed the refractive index measured below the gap by 3% on average, while Abbe numbers were about a quarter too high, and absorption near the edge was often only half the measured."}, "notes": ["Local fields would lower the index and the absorption most for light polarised perpendicular to its chains.", "Coordinates of k are in the reciprocal axes of the conventional cell.", "The remaining notes are on the crystal's structure and ground state.", "The gap in r²SCAN+rVV10 is typically 20 to 30% too narrow, by our tests."], "values": {"refractive_index_at_long_wavelengths": 1.67, "electronic_permittivity": 2.78, "refractive_index_at_589_nm": 1.7, "refractive_index_at_589_nm_by_polarisation": {"at 42° from c": 1.59, "at 49° from c": 1.71, "at 27° from b": 1.8}, "birefringence_at_long_wavelengths": 0.19, "birefringence_at_589_nm": 0.213, "abbe_number": 24, "onset_of_direct_absorption_at_1_per_μm_eV": 4.28, "onset_above_band_gap_eV": 0.02, "onset_of_direct_absorption_at_10_per_μm_eV": 4.79, "direct_absorption_at_589_nm_per_μm": 0, "efficiency_of_an_ideal_solar_cell_0.5_μm_thick_by_direct_absorption_percent": 0.0}, "structure": {"cell": {"a": 5.999, "b": 8.527, "c": 13.555, "alpha": 105.92, "beta": 100.03, "gamma": 91.2}, "sites": [["Na", "1a", 0, 0, 0], ["Na", "1d", 0.5, 0, 0], ["H", "2i", 0.0122, 0.6561, 0.3223], ["H", "2i", 0.0632, 0.437, 0.885], ["H", "2i", 0.1565, 0.7703, 0.8169], ["H", "2i", 0.1988, 0.7099, 0.9131], ["H", "2i", 0.2382, 0.5922, 0.0486], ["H", "2i", 0.2676, 0.8955, 0.7061], ["H", "2i", 0.2201, 0.3704, 0.5725], ["H", "2i", 0.3179, 0.1937, 0.7256], ["H", "2i", 0.2685, 0.305, 0.9767], ["H", "2i", 0.2709, 0.8608, 0.1429], ["H", "2i", 0.3172, 0.0543, 0.1883], ["H", "2i", 0.3023, 0.475, 0.8551], ["H", "2i", 0.3102, 0.2673, 0.0857], ["H", "2i", 0.3344, 0.6033, 0.1651], ["H", "2i", 0.3912, 0.8025, 0.3942], ["H", "2i", 0.4406, 0.1006, 0.4181], ["C", "2i", 0.0334, 0.787, 0.3332], ["C", "2i", 0.0891, 0.121, 0.3573], ["C", "2i", 0.1248, 0.9625, 0.6836], ["C", "2i", 0.1165, 0.2957, 0.3633], ["C", "2i", 0.1527, 0.1285, 0.6948], ["C", "2i", 0.2466, 0.8694, 0.3741], ["C", "2i", 0.2744, 0.0363, 0.3873], ["C", "2i", 0.322, 0.3955, 0.4326], ["C", "2i", 0.3433, 0.4256, 0.5401], ["C", "2i", 0.4664, 0.4306, 0.276], ["C", "2i", 0.481, 0.469, 0.3919], ["O", "2i", 0.0294, 0.6375, 0.6827], ["O", "2i", 0.1957, 0.8108, 0.8927], ["O", "2i", 0.2204, 0.4839, 0.9134], ["O", "2i", 0.2146, 0.6423, 0.1197], ["O", "2i", 0.2661, 0.2176, 0.0097], ["O", "2i", 0.2989, 0.9629, 0.126], ["O", "2i", 0.3759, 0.2939, 0.2209], ["O", "2i", 0.4556, 0.4588, 0.7576]], "relaxed_in": "r²SCAN+rVV10", "starting_structure": "a measured one from the Crystallography Open Database"}, "ground_state": {"method": "r²SCAN+rVV10", "program": "dft", "energy_above_hull_meV_per_atom": 117, "magnetic_order": "none"}, "notes_on_the_results": {"notes": ["Every transition is moved up by 1.08 eV, which makes the least direct gap 4.27 eV, as in HSE06. That is also its band gap, to within 0.02 eV.", "The transition across r²SCAN+rVV10's least direct gap, at the zone-boundary point k = (0.5, −0.5, 0), is weak: its Kane energy 2|p|²/m is 0.04 eV, as a mean over polarisations. The first transition at that point whose mean Kane energy is 1 eV or more lies 0.86 eV higher.", "Some polarisation reaches 1 per μm at 4.27 eV, and at 4.60 eV all of them do, a spread of 0.33 eV. The first polarisation lies at 44° from a and the last at 38° from b, 71° apart. In between, the strongest absorption falls back to 0.94 per μm, at 4.45 eV.", "Up to 11 eV, the mean ε₂, smoothed by 0.1 eV, has 5 peaks, of which the lowest in energy and the most prominent are 4.1 at 5.1 eV, 1.8 at 5.9 eV, 3.2 at 6.6 eV and 1.5 at 7.8 eV.", "The onsets share the error of HSE06's gap. In our tests on crystals other than halides to which it gave 4 to 6 eV, HSE06 missed 14 measured band gaps by 0.4 eV on average, nearly always too narrow, and 28 edges of absorption by as much, either way.", "The remaining notes are on the crystal's structure and ground state.", "Its volume ends 7% smaller than in the measured structure from which it began. The calculation leaves out thermal and zero-point expansion."]}, "run_times": {"this_property": ["HSE06 single point with band energies (72 atoms, 12 k-points, bands at 5 k-points): 33 s on 32 vCPUs (AMD EPYC).", "r²SCAN+rVV10 single point with independent-particle optics (72 atoms, 30 k-points, 282 bands, k·p interpolation between the k-points): 60 s on 16 vCPUs (AMD EPYC).", "r²SCAN+rVV10 single point with independent-particle optics (72 atoms, 30 k-points, 1 k-point for the optics, 98 empty bands): 42 s on 16 vCPUs (AMD EPYC).", "Together these used 45 vCPU-minutes."]}}